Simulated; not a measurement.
{"formula": "NbTe2", "space_group": "C2/m", "property": "surface energy and work function", "of": {"face": "(4 0 -1)", "termination": "Te, with Te at 0.81 Å, Te at 1.88 Å, Nb at 1.98 Å and Nb at 2.95 Å beneath it as cut"}, "method": {"name": "r²SCAN+rVV10 on a slab", "program": "dft", "known_error": "In our r²SCAN tests, work functions were 0.2 eV too low on average and up to 0.7 (37 faces of 16 crystals), and five elements' mean surface energies within 21% of measurement; compounds' are untested."}, "notes": ["The surface stress is rough: in our test on one face of a metal, it went from 0.8 to 1.9 N/m with the mesh and the thickness.", "Layers, chains or molecules can stay where the learned potential left them, with forces under the limit, so the outer atoms' moves are unsure.", "The cut isn't flat, but goes round some atoms.", "The cut breaks 3.1 Nb–Te (2.92 Å) bonds per nm², for the two new faces together.", "The slab is bare and stoichiometric. A learned potential (PET-OMat) chose its cut and starting positions, from which r²SCAN+rVV10 relaxed it. A reconstruction may have been missed, and no other thickness was tried.", "The values leave out spin–orbit coupling."], "values": {"surface_energy_J_per_m2": 0.42, "work_function_eV": 5.17, "tensile_surface_stress_averaged_over_directions_N_per_m": 0.5, "outer_atoms_move_out_from_slab_middle_A": {"Te": -0.37}}, "structure": {"cell": {"a": 14.747, "b": 3.677, "c": 9.447, "beta": 110.58}, "sites": [["Nb", "2a", 0, 0, 0], ["Nb", "4i", 0.362, 0, 0.7107], ["Te", "4i", 0.0041, 0, 0.3067], ["Te", "4i", 0.2956, 0, 0.381], ["Te", "4i", 0.3516, 0, 0.9874]], "relaxed_in": "r²SCAN+rVV10", "starting_structure": "a measured one from the Crystallography Open Database", "slab": {"atoms": 27, "thickness_A": 11.1, "surface_cell": {"a": 3.68, "b": 17.8, "gamma": 84.1}}}, "ground_state": {"method": "r²SCAN+rVV10", "program": "dft", "energy_above_hull_meV_per_atom": 0, "magnetic_order": "none"}, "run_times": {"this_property": ["The learned potential PET-OMat, first guess at the structure, which DFT may not use (9 atoms): 12 s on 4 vCPUs (AMD EPYC).", "The learned potential PET-OMat, screening and relaxations of candidate slabs, 3 runs (at most 112 atoms): from 50 s (1 face) to 2.5 min (14 faces) on 16 vCPUs, summing to 4.2 min.", "r²SCAN+rVV10 relaxation in a fixed cell, 3 runs (cell with vacuum): from 86 s (18 atoms, 40 k-points, 3 steps) to 9.7 min (27 atoms, 30 k-points, 6 steps) on 16 vCPUs (AMD EPYC), summing to 15 min.", "r²SCAN+rVV10 single point, 6 runs: from 22 s (9 atoms, 900 k-points) to 2.6 min (27 atoms, 60 k-points, cell with vacuum) on 16 vCPUs (AMD EPYC), summing to 6.1 min.", "Together these used 6.8 vCPU-hours.", "These runs were for 3 cuts of its faces together."]}}